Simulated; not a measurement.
{"formula": "Y2BiSb", "space_group": "R-3m", "property": "orbital make-up of the electronic states", "method": {"name": "r²SCAN+rVV10, with Löwdin's projections of the states", "program": "our DFT code", "known_error": "In our tests on 61 crystals, our DFT code and VASP agreed within 0.05 eV on a centre and 1 point on a share nine times in ten, but another choice of orbitals often changes a share by 10 to 60% of itself, and typically moves a centre by 0.1 eV, or by 0.3 for an early metal's d and 0.7 for a metal's p."}, "notes": ["Our DFT code projects the states on free atoms' orbitals, made orthogonal by Löwdin's method, and our own script averages over energy, so counts and shares are approximate.", "A shell's centre is the mean energy of the middle 80% of its filled states, over all its element's atoms, and its marks are the means around their 10% and 90% points. Its count includes its share of the bonds, so a formally empty shell has one too.", "Energies are from the Fermi level, and states are counted down to −17 eV. A shell may have gaps between its marks, so its centre is a mean and needn't be a level. Weight in a distant band can pull a mark far out, and the centre too.", "Densities of states are of both spins, and are converged to about 5%, except beside narrow peaks and in dips. Those at the Fermi level are averaged over about 0.1 eV, so beside a steep edge they take in its tail.", "The rest of the states lies in shells that aren't named, such as most elements' outer s, or in no orbital, as between the atoms. Most metals' empty p shells aren't projected on, so their neighbours' counts and shares take in part of that weight.", "The d shell of Y is wide enough to take in part of the neighbours' states, so its weight in the filled states and at the Fermi level can be too high.", "These states are calculated without spin–orbit coupling, which would split Bi 6p and Sb 5p."], "structure": {"cell": {"a": 4.409, "c": 21.614}, "sites": [["Y", "6c", 0, 0, 0.2483], ["Bi", "3a", 0, 0, 0], ["Sb", "3b", 0, 0, 0.5]], "relaxed_in": "r²SCAN+rVV10", "starting_structure": "a calculated one from the Alexandria database"}, "values": {"filled_shells": {"Y 4d": {"electrons_per_atom": 1.9, "centre_eV": null, "lower_mark_eV": null, "upper_mark_eV": -1.1}, "Bi 6s": {"electrons_per_atom": 1.6, "centre_eV": -10.78, "lower_mark_eV": -11.1, "upper_mark_eV": -10.1}, "Bi 6p": {"electrons_per_atom": 3.9, "centre_eV": -2.19, "lower_mark_eV": -3.6, "upper_mark_eV": -1.1}, "Sb 5s": {"electrons_per_atom": 1.5, "centre_eV": -9.26, "lower_mark_eV": -9.6, "upper_mark_eV": -8.5}, "Sb 5p": {"electrons_per_atom": 3.9, "centre_eV": -2.41, "lower_mark_eV": -3.7, "upper_mark_eV": -1.3}}, "states_at_the_fermi_level_per_eV_per_atom": 0.12, "mean_states_per_eV_per_atom_in_ranges_from_the_fermi_level": {"−1.5 to 0 eV": 0.38, "−0.3 to 0 eV": 0.1, "0 to 0.3 eV": 0.13, "0 to 1.5 eV": 0.3}, "shares_at_the_fermi_level_percent": {"Y 4d": 61, "Bi 6p": 20, "Sb 5p": 16, "the rest": 3}, "states_at_the_fermi_level_per_eV_per_atom_of_its_element": {"Y 4d": 0.14, "Bi 6s": 0.0, "Bi 6p": 0.093, "Sb 5s": 0.0, "Sb 5p": 0.077}}, "ground_state": {"method": "r²SCAN+rVV10", "program": "our DFT code", "energy_above_hull_meV_per_atom": 1, "magnetic_order": "none"}, "notes_on_the_results": {"notes": ["Part of Y 4d lies far down, among the s bands, which pull its lower mark down to −7.7 eV, and can pull its centre too, which comes out at −2.47 eV, so neither is given as a value.", "Within 1.5 eV of the Fermi level the density of states, per eV and atom and averaged over about 0.1 eV, is highest (0.96) at the lower end of that range. Within 1.5 eV of the Fermi level it is lowest (0.10) at −0.25 eV."]}, "run_times": {"this_property": ["Our DFT code, r²SCAN+rVV10 single point with density of states (4 atoms, 10×10×10 k-mesh, 18×18×18 k-mesh for the density of states): 18 s on 16 vCPUs (AMD EPYC)."]}}